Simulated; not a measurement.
{"formula": "Ti2FeNiIr2Ga2", "space_group": "P-4m2", "property": "Mössbauer parameters", "of": {"nucleus": "193Ir"}, "method": {"name": "r²SCAN", "program": "dft", "known_error": "These runs use the DFT code's usual PAW data, as the ground state did."}, "notes": ["The hyperfine field rests on the calculated magnetic order, leaves out its orbital and dipolar parts, which can be as large, and isn't given as a value. It has hardly been tested at this nucleus, and may be several times off.", "Spin–orbit coupling is left out, which can move the gradients at and beside Ir. In our tests it moved some heavy elements' by next to nothing, and Bi's in Bi₂Se₃ by over half.", "The gradients are those of the magnetic state, whose order, uneven filling of the orbitals or slight distortion can give a site a gradient or an asymmetry that the structure's symmetry forbids.", "The remaining notes are on the crystal's structure and ground state.", "r²SCAN puts the magnetic metals Cr, Fe and Co too low in energy beside many of their compounds, so one that has been made can seem unstable, most of all where that element is among its competing phases.", "r²SCAN can give a metal moments that are too large, or that the real one lacks, and can choose the wrong order."], "structure": {"cell": {"a": 4.278, "c": 5.915}, "sites": [["Ti", "2g", 0, 0.5, 0.2466], ["Fe", "1a", 0, 0, 0], ["Ni", "1c", 0.5, 0.5, 0.5], ["Ir", "1b", 0.5, 0.5, 0], ["Ir", "1d", 0, 0, 0.5], ["Ga", "2g", 0, 0.5, 0.7501]], "relaxed_in": "r²SCAN", "starting_structure": "a calculated one from the Open Quantum Materials Database"}, "values": {"sites": {"Ir1": {"isomer_shift_mm_per_s": 0.95, "quadrupole_splitting_mm_per_s": 1.24, "Vzz_1e21_V_per_m2": 8.02, "asymmetry": 0, "Vzz_axis": "along c", "contact_hyperfine_field_T": null}, "Ir2": {"isomer_shift_mm_per_s": 0.74, "quadrupole_splitting_mm_per_s": -1.22, "Vzz_1e21_V_per_m2": -7.91, "asymmetry": 0, "Vzz_axis": "along c", "contact_hyperfine_field_T": null}}, "mean_isomer_shift_mm_per_s": 0.84}, "ground_state": {"method": "r²SCAN", "program": "dft", "energy_above_hull_meV_per_atom": 31, "magnetic_order": "antiferromagnetic"}, "notes_on_the_results": {"notes": ["The parameters are for atoms at rest. Velocities are for the γ ray of 73 keV. The splitting has the sign of eQVzz, for the ground level's tabulated quadrupole moment Q of +751 mb (Stone, IAEA, INDC(NDS)-0833, 2021). A site's number counts its element's sites in the structure's order.", "At Ir1 the calculation gives a contact hyperfine field of zero.", "At Ir2 the calculation gives a contact hyperfine field of zero.", "By Löwdin's projections in the DFT code, Ir1's d orbitals hold 8.05 electrons, and dxy + dx²−y² − (dxz + dyz)/2 − dz² is −0.02, with z along the axis of Vzz; Ir2's d orbitals hold 8.09 electrons, and dxy + dx²−y² − (dxz + dyz)/2 − dz² is +0.04, with z along the axis of Vzz. These counts move charge from anions to cations, so they compare only between sites with like neighbours, and to about 0.03 electron. A positive imbalance makes Vzz more positive, but uneven p orbitals, which aren't counted, often outweigh it.", "The isomer shift is against Ir metal, from the density at the nucleus by a straight line that is fitted to the measured shifts of 7 sites. So few sites make the known error itself unsure, and five of them are complex ions, which we calculated in salts of our own choice."]}, "run_times": {"this_property": ["r²SCAN single point with electric field gradients (16 atoms, 864 k-points, spin-polarised): 2.1 min on 16 vCPUs (Intel Xeon).", "r²SCAN single point with electric field gradients on a coarser k-mesh as a check (16 atoms, 432 k-points, spin-polarised): 6.8 min on 4 vCPUs (Intel Xeon).", "r²SCAN single point (16 atoms, 432 k-points, spin-polarised): 91 s on 16 vCPUs (AMD EPYC).", "Together these used 85 vCPU-minutes."]}}